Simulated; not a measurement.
{"formula": "Sr2Ag2SeSF2", "space_group": "P4mm", "property": "effective masses", "method": {"name": "r²SCAN without spin–orbit coupling or phonons, as the bare bands' conductivity masses, averaged over each edge's carriers at 300 K", "program": "The DFT code and BoltzTraP2 26.3.1", "known_error": "In our tests against HSE06 with spin–orbit coupling, r²SCAN's mean masses were 8% off for the electrons of 12 semiconductors and 13% off for the holes of nine, which were mostly too light."}, "notes": ["A carrier's mass is the harmonic mean over directions.", "The distance to the next band is the least at one k-point, among the states within 0.1 eV of the edge.", "Spin–orbit coupling splits a degenerate valence top, and can make the holes' density-of-states mass lighter.", "Values are capped at 50 mₑ. A heavier mass is only rough, and the interpolation's noise can make it far too light.", "The remaining notes are on the crystal's structure and ground state.", "r²SCAN puts Cu's and Ag's filled d levels too high, so such a compound's gap is typically 0.6 to 1.1 eV too narrow, and can close."], "structure": {"cell": {"a": 4.113, "c": 9.226}, "sites": [["Ag", "2c", 0.5, 0, 0], ["Sr", "1a", 0, 0, 0.3355], ["Sr", "1b", 0.5, 0.5, 0.6381], ["Se", "1a", 0, 0, 0.7975], ["S", "1b", 0.5, 0.5, 0.1881], ["F", "2c", 0.5, 0, 0.4876]], "relaxed_in": "r²SCAN", "starting_structure": "a calculated one from the Open Quantum Materials Database"}, "values": {"electron_mass_mₑ": 0.36, "electron_masses_by_direction_mₑ": {"in the ab plane": 0.32, "along c": 0.47}, "electron_density_of_states_mass_mₑ": 0.35, "effective_density_of_conduction_states_at_300_K_per_cm3": 5.2e+18, "conduction_bottom_at": "Γ", "distance_to_the_next_conduction_band_eV": 2.15, "hole_mass_mₑ": 1.1, "hole_masses_by_direction_mₑ": {"in the ab plane": 0.71, "along c": "over 50"}, "hole_density_of_states_mass_mₑ": 3.8, "effective_density_of_valence_states_at_300_K_per_cm3": 1.8e+20, "valence_top_at": "Γ", "distance_to_the_next_valence_band_eV": 0.0}, "ground_state": {"method": "r²SCAN", "program": "dft", "energy_above_hull_meV_per_atom": 1, "magnetic_order": "none"}, "notes_on_the_results": {"notes": ["Holes, whose edge lies at Γ: 0.71 mₑ in the ab plane and 55 along c, with a harmonic mean of 1.05. Their density-of-states mass, with all bands and valleys, is 3.75 mₑ. Two bands meet at the edge."]}, "run_times": {"this_property": ["r²SCAN single point with band energies, 3 runs (8 atoms, 64 k-points): from 9 s (bands at 1 k-point) to 20 s (bands at 86 k-points) on 4 vCPUs (AMD EPYC), summing to 46 s.", "r²SCAN single point with band energies, 4 runs (8 atoms, 64 k-points): from 8 s (bands at 250 k-points) to 14 s (bands at 320 k-points) on 16 vCPUs (AMD EPYC), summing to 44 s.", "BoltzTraP2, band interpolation and Boltzmann transport (8 atoms, 3 bands, 574 irreducible k-points): 14 s on 4 vCPUs (Intel Xeon).", "Together these used 16 vCPU-minutes."]}}